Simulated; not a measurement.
{"formula": "YbU(BO3)2", "space_group": "R-3", "property": "Bader charges", "method": {"name": "r²SCAN+U (U = 1 eV on uranium), with Bader's analysis of the density", "program": "our DFT code", "known_error": "In our tests on over 100 crystals, our DFT code's and VASP's mean charges of an element differed by 0.01 e in the median, and by about 0.3 e at most, in perchlorates, where our DFT code's match a calculation with all the electrons."}, "notes": ["A Bader charge is not an oxidation state: in a salt it's usually smaller, and in an alloy it also counts how the atoms share the space.", "Our own script averages the atoms' charges, and gives any maximum of the density on a bond between two like atoms of a non-metal or metalloid to those atoms.", "Electrons between the atoms, as in an electride, count as an atom's unless the density has a maximum there.", "The values leave out spin–orbit coupling.", "The remaining notes are on the crystal's structure and ground state.", "r²SCAN binds trivalent Yb too weakly, by about 0.6 eV for each Yb atom beyond its usual error, and divalent YbCl₂ by 0.4, in our tests against measurement. It also puts Yb's filled 4f levels too high, which narrows the gap of a compound of divalent Yb or closes it.", "The ground state's moments on uranium are the spins alone, without the orbital moments that spin–orbit coupling brings. The real moments on uranium, and their order, may be quite different, or they may vanish.", "r²SCAN+U can choose the wrong magnetic order, or give one to a crystal that really has none."], "caution": "The crystal's structure or ground state is in some doubt; see the notes after the results.", "structure": {"cell": {"a": 5.042, "c": 17.065}, "sites": [["Yb", "3a", 0, 0, 0], ["U", "3b", 0, 0, 0.5], ["B", "6c", 0, 0, 0.2513], ["O", "18f", -0.0077, 0.2694, 0.2505]], "relaxed_in": "r²SCAN+U (U = 1 eV on uranium)", "starting_structure": "a calculated one from the Alexandria database"}, "values": {"mean_charges_e": {"Yb": 1.99, "U": 2.53, "B": 2.41, "O": -1.56}, "mean_basin_volumes_Å3": {"Yb": 13.4, "U": 18.2, "B": 1.6, "O": 15.1}}, "ground_state": {"method": "r²SCAN+U", "program": "our DFT code", "energy_above_hull_meV_per_atom": 2, "magnetic_order": "ferrimagnetic", "kind_of_order_is_decided_in_this_method": false}, "notes_on_the_results": {"notes": ["The remaining notes are on the crystal's structure and ground state.", "The magnetic order is undecided, since the lowest states are too close to rank with confidence.", "A distortion to a lower symmetry strains the crystal by up to 0.3% and shifts atoms by up to 0.02 Å, which is averaged out in the structure that is given.", "The crystal comes out as a metal with its U, which suits insulators: a U favours moments, and an order of charges or orbitals that would open a gap can be missed.", "A further run with spin–orbit coupling ended with markedly other moments than the ground state's, which may or may not be the coupling's doing."]}, "run_times": {"this_property": ["Our DFT code, r²SCAN+U single point with Bader charges (10 atoms, 770 k-points, spin-polarised): 2.0 min on 16 vCPUs (AMD EPYC)."]}}